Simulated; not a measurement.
{"formula": "SrMnIrSi2", "space_group": "I-4m2", "property": "plasma frequency and Fermi velocity", "method": {"name": "r²SCAN", "program": "The DFT code and BoltzTraP2 26.3.1", "known_error": "In our tests on 28 metals, its plasma frequencies missed the measured ones by 13% in the median and were mostly too high, most of all in the magnets Fe and FeSn, at 1.7 and 2.6 times the measured."}, "notes": ["BoltzTraP2 interpolated the bands from 210 irreducible k-points. The sums over the Fermi surface are at 300 K, without spin–orbit coupling. The plasma frequency is Drude's, unscreened. All electrons are taken to have one mean free path λ, which isn't calculated. Correlations that make electrons heavier are left out.", "These are the figures of the magnetic order that is given, and can change much with that order.", "The remaining notes are on the crystal's structure and ground state.", "r²SCAN can give a metal moments that are too large, or that the real one lacks, and can choose the wrong order."], "caution": "The crystal's structure or ground state is in some doubt; see the notes after the results.", "values": {"plasma_frequency_eV": 3.57, "rms_fermi_velocity_1e5_m_per_s": 4.9, "resistivity_times_mean_free_path_1e-16_ohm_m2": 20.1, "lowest_plasma_frequency_eV": 3.4, "highest_plasma_frequency_eV": 3.64, "resistivity_times_mean_free_path_along_best_axis_1e-16_ohm_m2": 18.0, "resistivity_times_mean_free_path_along_worst_axis_1e-16_ohm_m2": 26.1, "spin_polarisation_of_current_percent": 38}, "structure": {"cell": {"a": 4.08, "c": 10.678}, "sites": [["Sr", "2a", 0, 0, 0], ["Mn", "2c", 0, 0.5, 0.25], ["Ir", "2d", 0, 0.5, 0.75], ["Si", "4e", 0, 0, 0.3727]], "relaxed_in": "r²SCAN", "starting_structure": "a calculated one from the Alexandria database"}, "ground_state": {"method": "r²SCAN", "program": "dft", "energy_above_hull_meV_per_atom": 24, "magnetic_order": "ferromagnetic", "kind_of_order_is_decided_in_this_method": false}, "notes_on_the_results": {"notes": ["The plasma frequency is 3.64 eV in the ab plane and 3.40 along c, with a root mean square of 3.57.", "The resistivity times λ is 18.0 × 10⁻¹⁶ Ω m² in the ab plane and 26.1 along c, with a harmonic mean of 20.1.", "The mean plasma frequency is 2.97 eV for the majority spin and 1.98 eV for the minority spin, which add in squares. In these sums the two spins have 0.23 and 0.13 states per eV and atom, with root-mean-square velocities of 5.15 and 4.45 × 10⁵ m/s. With one relaxation time, the current's spin polarisation is 38%, in favour of the majority spin.", "The remaining notes are on the crystal's structure and ground state.", "The magnetic order is undecided, since the lowest states are too close to rank with confidence."]}, "run_times": {"this_property": ["r²SCAN single point with band energies, 3 runs (5 atoms, 12×12×12 k-mesh, spin-polarised): from 13 s (bands at 89 k-points) to 20 s (bands at 320 k-points) on 16 vCPUs (AMD EPYC), summing to 47 s.", "BoltzTraP2, band interpolation and Boltzmann transport, 2 runs (5 atoms, 6 bands): 7 s (89 irreducible k-points) and 7 s (210 irreducible k-points) on 4 vCPUs (Intel Xeon).", "Together these used 13 vCPU-minutes."]}}